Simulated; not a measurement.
{"formula": "Cs2KZrCl6", "space_group": "Fm-3m", "property": "effective masses", "method": {"name": "r²SCAN+rVV10 without spin–orbit coupling or phonons, as the bare bands' conductivity masses, averaged over each edge's carriers at 300 K", "program": "The DFT code and BoltzTraP2 26.3.1", "known_error": "We have no test on magnets or on bands as narrow as its holes', whose masses depend strongly on the functional, and whose real carriers often hop as small polarons."}, "notes": ["The distance to the next band is the least at one k-point, among the states within 0.1 eV of the edge.", "The masses are averaged over magnetic domains.", "A density-of-states mass is that of one band with both spins which would hold as many carriers.", "The moments are held in their order, which a real crystal may have lost at 300 K. Another order, even of nearly the same energy, can halve or double a heavy mass.", "Coordinates of k are in the reciprocal axes of the conventional cell.", "The remaining notes are on the crystal's structure and ground state.", "Without a U, the gap in r²SCAN+rVV10 of a compound with moments on an open d shell can be several times too narrow.", "r²SCAN+rVV10 can choose the wrong magnetic order, or give one to a crystal that really has none."], "caution": "Some of these results are doubtful; see the notes after them.", "structure": {"cell": {"a": 10.911}, "sites": [["Cs", "8c", 0.25, 0.25, 0.25], ["K", "4a", 0, 0, 0], ["Zr", "4b", 0.5, 0.5, 0.5], ["Cl", "24e", 0.2675, 0, 0]], "relaxed_in": "r²SCAN+rVV10", "starting_structure": "a calculated one from the Alexandria database"}, "values": {"electron_mass_mₑ": 2.6, "electron_density_of_states_mass_mₑ": 2.4, "effective_density_of_conduction_states_at_300_K_per_cm3": 9.5e+19, "conduction_bottom_at": "Γ", "distance_to_the_next_conduction_band_of_its_spin_eV": 0.0, "distance_to_the_conduction_bottom_of_the_other_spin_eV": 0.37, "hole_mass_mₑ": 9.8, "hole_density_of_states_mass_mₑ": 10, "effective_density_of_valence_states_at_300_K_per_cm3": 8e+20, "valence_top_at": "near k = (0.9, 0.52, 0.05)", "distance_to_the_next_valence_band_of_its_spin_eV": "over 3", "distance_to_the_valence_top_of_the_other_spin_eV": "over 3"}, "ground_state": {"method": "r²SCAN+rVV10", "program": "dft", "energy_above_hull_meV_per_atom": 42, "magnetic_order": "ferromagnetic", "kind_of_order_is_decided_in_this_method": false}, "notes_on_the_results": {"notes": ["Two bands of one spin meet at the conduction bottom, to within 5 meV.", "Holes, whose edge lies at a point near k = (0.9, 0.52, 0.05): 9.77 mₑ in all directions. Their density-of-states mass, that of one band with both spins which would hold as many carriers as all their valleys do, is 10.1 mₑ. At the edge's own wavevector, the next band of its spin lies 4.37 eV lower. Among the states within 0.1 eV of the edge, that vertical distance falls to about 4.10 eV. The other spin's edge lies about 4.17 eV lower.", "The gap of these bands, 0.45 eV, is well under HSE06's, 1.48, so their edges may be other states than the real ones, or have other shapes.", "The remaining notes are on the crystal's structure and ground state.", "The magnetic order is undecided, since the lowest states are too close to rank with confidence. The spins lie 7.6 Å or more apart and hardly couple, so they would be paramagnetic at all but the lowest temperatures.", "A distortion to a lower symmetry strains the crystal by up to 2.4% and shifts atoms by up to 0.06 Å, which is averaged out in the structure that is given."]}, "run_times": {"this_property": ["r²SCAN+rVV10 single point with band energies, 6 runs (10 atoms, 5×5×5 k-mesh, spin-polarised): from 11 s (bands at 28 k-points) to 29 s (bands at 320 k-points) on 16 vCPUs, summing to 1.8 min.", "BoltzTraP2, band interpolation and Boltzmann transport (10 atoms, 5 bands, 201 irreducible k-points): 4 s on 4 vCPUs (Intel Xeon).", "Together these used 29 vCPU-minutes."]}}